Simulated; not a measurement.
{"formula": "Ta6Ga5", "space_group": "P6_3/mmc", "property": "plasma frequency and Fermi velocity", "method": {"name": "r²SCAN", "program": "The DFT code and BoltzTraP2 26.3.1", "known_error": "In our tests on 28 metals, its plasma frequencies missed the measured ones by 13% in the median and were mostly too high, most of all in the magnets Fe and FeSn, at 1.7 and 2.6 times the measured."}, "notes": ["BoltzTraP2 interpolated the bands from 864 irreducible k-points. The sums over the Fermi surface are at 300 K, without spin–orbit coupling. The plasma frequency is Drude's, unscreened. All electrons are taken to have one mean free path λ, which isn't calculated. Correlations that make electrons heavier are left out."], "structure": {"cell": {"a": 8.882, "c": 5.442}, "sites": [["Ta", "6g", 0.5, 0, 0], ["Ta", "6h", 0.1527, 0.3054, 0.25], ["Ga", "2a", 0, 0, 0], ["Ga", "2c", "1/3", "2/3", 0.25], ["Ga", "6h", 0.7944, 0.5888, 0.25]], "relaxed_in": "r²SCAN", "starting_structure": "a calculated one from the Materials Project"}, "values": {"plasma_frequency_eV": 2.9, "rms_fermi_velocity_1e5_m_per_s": 3.35, "resistivity_times_mean_free_path_1e-16_ohm_m2": 21.5, "lowest_plasma_frequency_eV": 2.69, "highest_plasma_frequency_eV": 3.27, "resistivity_times_mean_free_path_along_best_axis_1e-16_ohm_m2": 17.7, "resistivity_times_mean_free_path_along_worst_axis_1e-16_ohm_m2": 24.1}, "ground_state": {"method": "r²SCAN", "program": "dft", "energy_above_hull_meV_per_atom": 82, "magnetic_order": "none"}, "notes_on_the_results": {"notes": ["The plasma frequency is 2.69 eV in the ab plane and 3.27 along c, with a root mean square of 2.90. On their own k-mesh, these sums have 0.48 states per eV and atom at the Fermi level.", "The resistivity times λ is 24.1 × 10⁻¹⁶ Ω m² in the ab plane and 17.7 along c, with a harmonic mean of 21.5."]}, "run_times": {"this_property": ["r²SCAN single point with band energies, 9 runs (22 atoms, 175 k-points): from 12 s (bands at 30 k-points) to 2.4 min (bands at 864 k-points) on 16 vCPUs (AMD EPYC), summing to 7.3 min.", "BoltzTraP2, band interpolation and Boltzmann transport, 5 runs (22 atoms, 8 bands): from 4 s (30 irreducible k-points) to 13 s (864 irreducible k-points) on 4 vCPUs (AMD EPYC), summing to 29 s.", "Together these used 2.0 vCPU-hours."]}}